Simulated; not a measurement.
{"formula": "FeTiF6", "space_group": "Immm", "property": "Bader charges", "method": {"name": "r²SCAN+U (U = 2.5 eV on Fe and 1.4 eV on Ti), with Bader's analysis of the density", "program": "our DFT code", "known_error": "In our tests on over 100 crystals, our DFT code's and VASP's mean charges of an element differed by 0.01 e in the median, and by about 0.3 e at most, in perchlorates, where our DFT code's match a calculation with all the electrons."}, "notes": ["A Bader charge is not an oxidation state: in a salt it's usually smaller, and in an alloy it also counts how the atoms share the space.", "Our own script averages the atoms' charges, and gives any maximum of the density on a bond between two like atoms of a non-metal or metalloid to those atoms.", "The remaining notes are on the crystal's structure and ground state.", "In our tests on five chlorides and bromides, the gap in r²SCAN with a U was up to 1.5 eV too narrow. We have tested no fluoride, whose gap may be several eV too narrow.", "r²SCAN+U can choose the wrong magnetic order, or give one to a crystal that really has none.", "With a U, an order of the d orbitals can distort a crystal far more than it really does."], "caution": "The crystal's structure or ground state is in some doubt; see the notes after the results.", "structure": {"cell": {"a": 5.475, "b": 5.612, "c": 7.887}, "sites": [["Fe", "2a", 0, 0, 0], ["Ti", "2c", 0.5, 0.5, 0], ["F", "4i", 0, 0, 0.2633], ["F", "8n", 0.2578, 0.2634, 0]], "relaxed_in": "r²SCAN+U (U = 2.5 eV on Fe and 1.4 eV on Ti)", "starting_structure": "a guess, made by putting other elements into a known structure and scaling its cell"}, "values": {"mean_charges_e": {"Fe": 1.69, "Ti": 2.6, "F": -0.72}, "mean_basin_volumes_Å3": {"Fe": 9.5, "Ti": 6.5, "F": 15.6}}, "ground_state": {"method": "r²SCAN+U", "program": "our DFT code", "energy_above_hull_meV_per_atom": 7, "magnetic_order": "antiferromagnetic"}, "notes_on_the_results": {"notes": ["The basins leave out 10% of the cell, where the density is under 0.001 electrons per bohr³.", "The remaining notes are on the crystal's structure and ground state.", "The crystal's relaxation began in space group Fm-3m with 8 atoms in the primitive cell, and didn't keep that symmetry.", "The crystal lies 7 meV per atom above another structure of this formula, one from our own calculations in space group P-1."]}, "run_times": {"this_property": ["Our DFT code, r²SCAN+U single point with Bader charges (16 atoms, 192 k-points, spin-polarised): 38 s on 16 vCPUs (Intel Xeon)."]}}